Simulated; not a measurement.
{"formula": "RbNa2CeF6", "space_group": "R3", "property": "band gap", "method": {"name": "HSE06, without phonons or spin–orbit coupling", "program": "dft", "known_error": "We have no test on such magnets, and in our tests on 44 magnetic insulators of 3d metals HSE06 missed the measured gap by 0.7 eV on average."}, "notes": ["Coordinates of k are in the reciprocal axes of the conventional cell.", "The remaining notes are on the crystal's structure and ground state.", "r²SCAN+U can choose the wrong magnetic order, or give one to a crystal that really has none."], "caution": "The crystal's structure or ground state is in some doubt; see the notes after the results.", "structure": {"cell": {"a": 6.09, "c": 15.536}, "sites": [["Rb", "3a", 0, 0, 0], ["Na", "3a", 0, 0, 0.2277], ["Na", "3a", 0, 0, 0.7367], ["Ce", "3a", 0, 0, 0.5233], ["F", "9b", 0.028, 0.6902, 0.8077], ["F", "9b", 0.1192, 0.3658, 0.2958]], "relaxed_in": "r²SCAN+U (U = 1 eV on Ce)", "starting_structure": "a calculated one from the Alexandria database"}, "values": {"band_gap_eV": 4.37, "gap_type": "direct", "valence_top_at": "Γ", "conduction_bottom_at": "Γ", "least_direct_gap_eV": 4.37, "sizes_of_the_largest_moments_within_atomic_spheres_μB": {"Ce": 0.94}}, "ground_state": {"method": "r²SCAN+U", "program": "dft", "energy_above_hull_meV_per_atom": 70, "band_gap_eV": 2.24, "magnetic_order": "ferromagnetic", "kind_of_order_is_decided_in_this_method": false}, "notes_on_the_results": {"notes": ["Both edges belong to the majority spin.", "The valence bands are as high at the zone-boundary point k = (0.5, 0, 0.5), to within 0.01 eV.", "The remaining notes are on the crystal's structure and ground state.", "The magnetic order is undecided, since the lowest states are too close to rank with confidence."]}, "run_times": {"this_property": ["HSE06 single point with band energies (10 atoms, 50 k-points, bands at 4 k-points, spin-polarised): 2.1 min on 16 vCPUs (Intel Xeon)."]}}